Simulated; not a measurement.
{"formula": "Ti2VGa", "space_group": "P4/mmm", "property": "orbital make-up of the electronic states", "method": {"name": "r²SCAN, with Löwdin's projections of the states", "program": "our DFT code", "known_error": "In our tests on 61 crystals, our DFT code and VASP agreed within 0.05 eV on a centre and 1 point on a share nine times in ten, but another choice of orbitals often changes a share by 10 to 60% of itself, and typically moves a centre by 0.1 eV, or by 0.3 for an early metal's d and 0.7 for a metal's p."}, "notes": ["Our DFT code projects the states on free atoms' orbitals, made orthogonal by Löwdin's method, and our own script averages over energy, so counts and shares are approximate.", "A shell's centre is the mean energy of the middle 80% of its filled states, over all its element's atoms, and its marks are the means around their 10% and 90% points. Its count includes its share of the bonds, so a formally empty shell has one too.", "Energies are from the Fermi level, and states are counted down to −17 eV. A shell may have gaps between its marks, so its centre is a mean and needn't be a level. Weight in a distant band can pull a mark far out, and the centre too.", "Densities of states are of both spins, and are converged to about 5%, except beside narrow peaks and in dips. Those at the Fermi level are averaged over about 0.1 eV, so beside a steep edge they take in its tail.", "The rest of the states lies in shells that aren't named, such as most elements' outer s, or in no orbital, as between the atoms. Most metals' empty p shells aren't projected on, so their neighbours' counts and shares take in part of that weight.", "The remaining notes are on the crystal's structure and ground state.", "r²SCAN can give a metal moments that are too large, or that the real one lacks, and can choose the wrong order."], "structure": {"cell": {"a": 3.215, "c": 6.043}, "sites": [["Ti", "2g", 0, 0, 0.247], ["V", "1c", 0.5, 0.5, 0], ["Ga", "1d", 0.5, 0.5, 0.5]], "relaxed_in": "r²SCAN", "starting_structure": "a calculated one from the Alexandria database"}, "values": {"filled_shells": {"Ti 3d": {"electrons_per_atom": 2.9, "centre_eV": -1.57, "lower_mark_eV": -3.7, "upper_mark_eV": -0.3}, "V 3d": {"electrons_per_atom": 3.9, "centre_eV": -1.63, "lower_mark_eV": -2.7, "upper_mark_eV": -0.6}, "Ga 4s": {"electrons_per_atom": 1.2, "centre_eV": -6.9, "lower_mark_eV": -8.8, "upper_mark_eV": -3.7}, "Ga 4p": {"electrons_per_atom": 2.6, "centre_eV": -2.77, "lower_mark_eV": -6.0, "upper_mark_eV": -0.8}}, "states_at_the_fermi_level_per_eV_per_atom": 1.08, "mean_states_per_eV_per_atom_in_ranges_from_the_fermi_level": {"−1.5 to 0 eV": 1.0, "−0.3 to 0 eV": 0.67, "0 to 0.3 eV": 1.19, "0 to 1.5 eV": 1.05}, "shares_at_the_fermi_level_percent": {"Ti 3d": 63, "V 3d": 28, "Ga 4p": 5, "the rest": 4}, "states_at_the_fermi_level_per_eV_per_atom_of_its_element": {"Ti 3d": 1.34, "V 3d": 1.22, "Ga 4s": 0.01, "Ga 4p": 0.22}}, "ground_state": {"method": "r²SCAN", "program": "our DFT code", "energy_above_hull_meV_per_atom": 25, "magnetic_order": "antiferromagnetic"}, "notes_on_the_results": {"notes": ["Within 1.5 eV of the Fermi level the density of states, per eV and atom and averaged over about 0.1 eV, is highest (2.13) at the lower end of that range. Within 1.5 eV of the Fermi level it is lowest (0.57) at −0.20 eV."]}, "run_times": {"this_property": ["Our DFT code, r²SCAN single point with density of states (8 atoms, 8×8×8 k-mesh, 16×16×16 k-mesh for the density of states, spin-polarised): 27 s on 16 vCPUs (AMD EPYC)."]}}